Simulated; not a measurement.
{"formula": "CuScO2", "space_group": "R-3m", "property": "core-level binding energy in X-ray photoemission", "of": {"line": "Sc 2p3/2"}, "method": {"name": "HSE06 without the valence electrons' spin–orbit coupling, with a core electron taken out of one atom in a supercell of 64 atoms, and the valence electrons relaxed (ΔSCF)", "program": "dft", "known_error": "In our tests without moments, this calculation in HSE06 missed 25 measured lines of B to Ti by 0.45 eV on average, mostly on the low side."}, "notes": ["The hole leaves the supercell charged. The DFT code adds 0.40 eV for its periodic images, with the electrons' permittivity of 4.9 to 5.8 that it gives in r²SCAN.", "Counted from the valence band's top, an energy tells as much of that top as of the atom's charge, and a spectrum that is counted from the Fermi level would lie higher.", "The energies are the calculation's own, with no measured line to set their scale. In the supercell, the DFT code's search for a lower state of the electrons was off. Satellites, vibrations and surfaces are left out.", "The remaining notes are on the crystal's structure and ground state.", "r²SCAN binds monovalent Cu in oxides too weakly against divalent Cu and the metal, by about 0.1 eV for each Cu atom in our test against measurement. So it makes Cu₂O unstable against CuO and Cu, though the real one is stable.", "r²SCAN puts Cu's and Ag's filled d levels too high, so such a compound's gap is typically 0.8 to 1.5 eV too narrow, and can close."], "structure": {"cell": {"a": 3.216, "c": 17.031}, "sites": [["Cu", "3a", 0, 0, 0], ["Sc", "3b", 0, 0, 0.5], ["O", "6c", 0, 0, 0.107]], "relaxed_in": "r²SCAN", "starting_structure": "a measured one from the Crystallography Open Database"}, "values": {"binding_energy_from_the_valence_band_top_eV": 399.34, "counted_from": "the valence band's top"}, "ground_state": {"method": "r²SCAN", "program": "dft", "energy_above_hull_meV_per_atom": 12, "magnetic_order": "none"}, "notes_on_the_results": {"notes": ["The same calculation in plain r²SCAN gives 402.05 eV. Part of that difference is the core's own, and alike in all of the element's crystals."]}, "run_times": {"this_property": ["HSE06 single point (4 atoms, 144 k-points): 7 s on 16 vCPUs (AMD EPYC).", "r²SCAN DFPT permittivity and Born charges with their ground state (4 atoms, 432 k-points, 576-point k-mesh for the field's response in a reduced basis): 54 s on 4 vCPUs (AMD EPYC).", "pydefect, image-charge correction: 2 s on 4 vCPUs (AMD EPYC).", "HSE06 ΔSCF core-level binding energy from a ground state and a spin-polarised core-hole run (64 atoms, 9 k-points): 14 min on 16 vCPUs (AMD EPYC).", "r²SCAN single point (4 atoms, 144 k-points): 1 s on 4 vCPUs (AMD EPYC).", "r²SCAN ΔSCF core-level binding energy from a ground state and a spin-polarised core-hole run (64 atoms, 9 k-points): 43 s on 16 vCPUs (AMD EPYC).", "Together these used 4.0 vCPU-hours."]}}